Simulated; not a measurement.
{"formula": "RbBaAsSe4", "space_group": "P2_1/m", "property": "effective masses", "method": {"name": "r²SCAN+rVV10 without spin–orbit coupling or phonons, as the bare bands' conductivity masses, averaged over each edge's carriers at 300 K", "program": "The DFT code and BoltzTraP2 26.3.1", "known_error": "In our tests against HSE06 with spin–orbit coupling, r²SCAN's mean masses were 8% off for the electrons of 12 semiconductors and 13% off for the holes of nine, which were mostly too light."}, "notes": ["A carrier's mass is the harmonic mean over directions.", "The distance to the next band is the least at one k-point, among the states within 0.1 eV of the edge.", "Coordinates of k are in the reciprocal axes of the conventional cell.", "The remaining notes are on the crystal's structure and ground state.", "The gap in r²SCAN+rVV10 is typically 20 to 30% too narrow, by our tests."], "values": {"electron_mass_mₑ": 0.75, "electron_masses_by_direction_mₑ": {"along b": 0.39, "at 17° from c": 1.0, "at 17° from the normal to the bc plane": 2.1}, "electron_density_of_states_mass_mₑ": 1.0, "effective_density_of_conduction_states_at_300_K_per_cm3": 2.5e+19, "conduction_bottom_at": "zone-boundary point k = (0.5, 0, 0)", "distance_to_the_next_conduction_band_eV": 0.38, "hole_mass_mₑ": 0.77, "hole_masses_by_direction_mₑ": {"along b": 0.27, "at 9° from a": 5.8, "at 9° from the normal to the ab plane": 12}, "hole_density_of_states_mass_mₑ": 2.0, "effective_density_of_valence_states_at_300_K_per_cm3": 7.3e+19, "valence_top_at": "zone-boundary point k = (0.5, 0, 0)", "distance_to_the_next_valence_band_eV": 0.14}, "structure": {"cell": {"a": 6.973, "b": 7.145, "c": 9.614, "beta": 108.6}, "sites": [["Rb", "2e", 0.1997, 0.25, 0.4186], ["Ba", "2e", 0.2822, 0.25, 0.9608], ["As", "2e", 0.6848, 0.25, 0.7867], ["Se", "2e", 0.8448, 0.25, 0.0418], ["Se", "2e", 0.9076, 0.25, 0.6545], ["Se", "4f", 0.4763, 0.5094, 0.7361]], "relaxed_in": "r²SCAN+rVV10", "starting_structure": "a calculated one from the Alexandria database"}, "ground_state": {"method": "r²SCAN+rVV10", "program": "dft", "energy_above_hull_meV_per_atom": 0, "magnetic_order": "none"}, "run_times": {"this_property": ["r²SCAN+rVV10 single point with band energies, 6 runs (14 atoms, 24 k-points): from 9 s (bands at 162 k-points) to 42 s (bands at 320 k-points) on 16 vCPUs, summing to 2.8 min.", "BoltzTraP2, band interpolation and Boltzmann transport (14 atoms, 6 bands, 690 irreducible k-points): 21 s on 4 vCPUs (AMD EPYC).", "Together these used 47 vCPU-minutes."]}}